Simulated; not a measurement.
{"material": "amorphous BaTiO₃ on 4H-SiC", "family": "amorphous insulators on GaN and silicon carbide", "design": {"channel": "4H-SiC", "host": "Ba", "guest": "Ti", "share": 0.5, "nitrogen": 0}, "what": "one periodic stack of amorphous BaTiO₃ and 4H-SiC(0001), with two interfaces", "formula": "Ba18Ti18C120H24O66Si120", "method": "Quenched from the melt with the learned potential PET-MAD, and partly relaxed in r²SCAN with the channel's inner planes held. The barriers use this stack's line-up, HSE06 edges for the channel, and dielectric-dependent PBE0 edges for the vibrating glass. The channel is two mirrored halves, whose backs are capped with hydrogen and face each other across a gap.", "check_against_measurements": {"summary": "Barriers for holes were compared with 18 photoemission values from three groups, mostly of simple oxides on GaN. A change of insulator within one group's values was 0.63 eV off, against 1.03 eV for predicting no change, but among the metal oxides alone it was hardly better than predicting no change. Barriers for electrons failed the same check (1.6 eV off, no better than no change), and oxynitrides, the interface's own dipole and the other properties are unchecked.", "properties": {"barrier for holes": {"bar": "missed, with an error in a change of 0.63 eV, where 0.5 was allowed and predicting no change gives 1.03", "least_change_taken_as_resolved": "0.65 eV"}}, "failed": {"barrier for electrons": "an error in a change of 1.63 eV, against a bar of 0.50 and 1.60 for predicting no change"}}, "known_limit": "Against 12 measured cases on GaN and SiC, ten of this method's conduction edges were within about 0.8 eV, as often high as low. MgO's was about 3 eV too low, and that of an oxide of Al and Ti 1.5 eV too high. So a change in the barrier for electrons between insulators was no better than predicting none.", "caveats": ["By our own rule, a cell is partly crystallised if its cations' strongest Bragg peak is over half a perfect crystal's. Glassy ones have 0.15 to 0.4 of it, and some lie between.", "The hybrid's gaps of these glasses can miss those of real films by about 2 eV either way. Silica's is 9.9 eV against a measured 8.9 (Afanas'ev and Stesmans, 2000), and MgO's barriers on GaN are 2.3 eV for holes and 0.1 for electrons, against a measured 1.2 and 2.8 (Supardan and colleagues, 2019)."], "quench_ps": 13.8, "partly_crystallised": false, "strongest_bragg_peak_of_the_cations": 0.232, "barriers_ev": {"electrons": 0.245, "holes": 2.507}, "r2scan_gap_at_one_k_point_ev": 1.493, "largest_force_left_ev_angstrom": 0.201, "structure_from_learned_potential": {"lattice_angstrom": [[9.228, 5.328, 0.0], [-9.228, 5.328, 0.0], [0.0, 0.0, 47.77]], "sites_fractional": [["Si", 0.0007, 0.497, 0.575], ["Si", 0.1639, 0.8312, 0.5752], ["Si", 0.0004, 0.9988, 0.5743], ["Si", 0.1673, 0.3346, 0.573], ["Si", 0.3318, 0.6621, 0.5746], ["Si", 0.329, 0.1645, 0.575], ["Si", 0.4988, 0.5012, 0.5758], ["Si", 0.6639, 0.8371, 0.5757], ["Si", 0.4956, 0.9976, 0.5718], ["Si", 0.6684, 0.3359, 0.5731], ["Si", 0.8322, 0.665, 0.5759], ["Si", 0.8403, 0.1665, 0.5705], ["C", 0.1666, 0.6664, 0.5618], ["C", 0.3296, 0.999, 0.5608], ["C", 0.1659, 0.1665, 0.5607], ["C", 0.3348, 0.4992, 0.5604], ["C", 0.4967, 0.8314, 0.5607], ["C", 0.4986, 0.3332, 0.5623], ["C", 0.6652, 0.6674, 0.5625], ["C", 0.8336, 0.9969, 0.5602], ["C", 0.6678, 0.1666, 0.5606], ["C", 0.8342, 0.5003, 0.561], ["C", 0.9987, 0.8311, 0.5614], ["C", 0.0028, 0.3345, 0.5594], ["Si", 0.1666, 0.6669, 0.5217], ["Si", 0.3319, 0.9994, 0.5211], ["Si", 0.1665, 0.1665, 0.5212], ["Si", 0.334, 0.5001, 0.5211], ["Si", 0.4992, 0.8324, 0.5212], ["Si", 0.4995, 0.3337, 0.5216], ["Si", 0.6662, 0.6668, 0.5221], ["Si", 0.8334, 0.9987, 0.5209], ["Si", 0.6669, 0.1669, 0.5207], ["Si", 0.8337, 0.5005, 0.5214], ["Si", 0.9996, 0.8326, 0.5216], ["Si", 0.0009, 0.334, 0.5205], ["C", 0.1667, 0.5, 0.5079], ["C", 0.3333, 0.8333, 0.5079], ["C", 0.1667, 1.0, 0.5079], ["C", 0.3333, 0.3333, 0.5079], ["C", 0.5, 0.6667, 0.5079], ["C", 0.5, 0.1667, 0.5079], ["C", 0.6667, 0.5, 0.5079], ["C", 0.8333, 0.8333, 0.5079], ["C", 0.6667, 1.0, 0.5079], ["C", 0.8333, 0.3333, 0.5079], ["C", 0.0, 0.6667, 0.5079], ["C", 0.0, 0.1667, 0.5079], ["Si", 0.1667, 0.5, 0.4683], ["Si", 0.3333, 0.8333, 0.4683], ["Si", 0.1667, 1.0, 0.4683], ["Si", 0.3333, 0.3333, 0.4683], ["Si", 0.5, 0.6667, 0.4683], ["Si", 0.5, 0.1667, 0.4683], ["Si", 0.6667, 0.5, 0.4683], ["Si", 0.8333, 0.8333, 0.4683], ["Si", 0.6667, 1.0, 0.4683], ["Si", 0.8333, 0.3333, 0.4683], ["Si", 0.0, 0.6667, 0.4683], ["Si", 0.0, 0.1667, 0.4683], ["C", 0.1667, 0.6667, 0.455], ["C", 0.3333, 0.0, 0.455], ["C", 0.1667, 0.1667, 0.455], ["C", 0.3333, 0.5, 0.455], ["C", 0.5, 0.8333, 0.455], ["C", 0.5, 0.3333, 0.455], ["C", 0.6667, 0.6667, 0.455], ["C", 0.8333, 0.0, 0.455], ["C", 0.6667, 0.1667, 0.455], ["C", 0.8333, 0.5, 0.455], ["C", 0.0, 0.8333, 0.455], ["C", 0.0, 0.3333, 0.455], ["Si", 0.1667, 0.6667, 0.4155], ["Si", 0.3333, 0.0, 0.4155], ["Si", 0.1667, 0.1667, 0.4155], ["Si", 0.3333, 0.5, 0.4155], ["Si", 0.5, 0.8333, 0.4155], ["Si", 0.5, 0.3333, 0.4155], ["Si", 0.6667, 0.6667, 0.4155], ["Si", 0.8333, 0.0, 0.4155], ["Si", 0.6667, 0.1667, 0.4155], ["Si", 0.8333, 0.5, 0.4155], ["Si", 0.0, 0.8333, 0.4155], ["Si", 0.0, 0.3333, 0.4155], ["C", 1.0, 0.5, 0.4025], ["C", 0.1667, 0.8333, 0.4025], ["C", 0.0, 0.0, 0.4025], ["C", 0.1667, 0.3333, 0.4025], ["C", 0.3333, 0.6667, 0.4025], ["C", 0.3333, 0.1667, 0.4025], ["C", 0.5, 0.5, 0.4025], ["C", 0.6667, 0.8333, 0.4025], ["C", 0.5, 1.0, 0.4025], ["C", 0.6667, 0.3333, 0.4025], ["C", 0.8333, 0.6667, 0.4025], ["C", 0.8333, 0.1667, 0.4025], ["Si", 1.0, 0.5, 0.3628], ["Si", 0.1667, 0.8333, 0.3628], ["Si", 0.0, 0.0, 0.3628], ["Si", 0.1667, 0.3333, 0.3628], ["Si", 0.3333, 0.6667, 0.3628], ["Si", 0.3333, 0.1667, 0.3628], ["Si", 0.5, 0.5, 0.3628], ["Si", 0.6667, 0.8333, 0.3628], ["Si", 0.5, 1.0, 0.3628], ["Si", 0.6667, 0.3333, 0.3628], ["Si", 0.8333, 0.6667, 0.3628], ["Si", 0.8333, 0.1667, 0.3628], ["C", 0.1667, 0.6667, 0.3496], ["C", 0.3333, 0.0, 0.3496], ["C", 0.1667, 0.1667, 0.3496], ["C", 0.3333, 0.5, 0.3496], ["C", 0.5, 0.8333, 0.3496], ["C", 0.5, 0.3333, 0.3496], ["C", 0.6667, 0.6667, 0.3496], ["C", 0.8333, 0.0, 0.3496], ["C", 0.6667, 0.1667, 0.3496], ["C", 0.8333, 0.5, 0.3496], ["C", 0.0, 0.8333, 0.3496], ["C", 0.0, 0.3333, 0.3496], ["H", 0.1667, 0.6667, 0.3272], ["H", 0.3333, 0.0, 0.3272], ["H", 0.1667, 0.1667, 0.3272], ["H", 0.3333, 0.5, 0.3272], ["H", 0.5, 0.8333, 0.3272], ["H", 0.5, 0.3333, 0.3272], ["H", 0.6667, 0.6667, 0.3272], ["H", 0.8333, 0.0, 0.3272], ["H", 0.6667, 0.1667, 0.3272], ["H", 0.8333, 0.5, 0.3272], ["H", 0.0, 0.8333, 0.3272], ["H", 0.0, 0.3333, 0.3272], ["Si", 0.9994, 0.5, 0.0089], ["Si", 0.1653, 0.8358, 0.0008], ["Si", 0.0023, 0.0006, 0.9983], ["Si", 0.1735, 0.3335, 0.0005], ["Si", 0.3273, 0.6637, 0.9986], ["Si", 0.3286, 0.1641, 0.9985], ["Si", 0.5, 0.5073, 0.0016], ["Si", 0.6652, 0.8352, 0.9988], ["Si", 0.5014, 0.0018, 0.9974], ["Si", 0.6617, 0.3317, 0.9988], ["Si", 0.8287, 0.6673, 0.9998], ["Si", 0.8363, 0.1681, 0.9968], ["C", 0.165, 0.6684, 0.0142], ["C", 0.3344, 0.0016, 0.0126], ["C", 0.1661, 0.1652, 0.0137], ["C", 0.3325, 0.5024, 0.014], ["C", 0.4962, 0.8326, 0.0121], ["C", 0.4974, 0.3338, 0.0123], ["C", 0.6677, 0.6705, 0.0142], ["C", 0.8349, 0.0033, 0.0117], ["C", 0.6699, 0.1695, 0.0113], ["C", 0.8299, 0.4985, 0.0128], ["C", 0.9968, 0.832, 0.0131], ["C", 0.0022, 0.3331, 0.0124], ["Si", 0.1677, 0.6682, 0.0538], ["Si", 0.3339, 0.0009, 0.0521], ["Si", 0.1669, 0.166, 0.0526], ["Si", 0.3338, 0.5009, 0.0529], ["Si", 0.4995, 0.8332, 0.0517], ["Si", 0.4988, 0.3324, 0.0522], ["Si", 0.6671, 0.6683, 0.0529], ["Si", 0.8333, 0.0006, 0.0516], ["Si", 0.6669, 0.1663, 0.0516], ["Si", 0.8317, 0.4998, 0.0534], ["Si", 0.9991, 0.8338, 0.0524], ["Si", 0.0, 0.3316, 0.0532], ["C", 0.1667, 0.5, 0.0658], ["C", 0.3333, 0.8333, 0.0658], ["C", 0.1667, 1.0, 0.0658], ["C", 0.3333, 0.3333, 0.0658], ["C", 0.5, 0.6667, 0.0658], ["C", 0.5, 0.1667, 0.0658], ["C", 0.6667, 0.5, 0.0658], ["C", 0.8333, 0.8333, 0.0658], ["C", 0.6667, 1.0, 0.0658], ["C", 0.8333, 0.3333, 0.0658], ["C", 0.0, 0.6667, 0.0658], ["C", 0.0, 0.1667, 0.0658], ["Si", 0.1667, 0.5, 0.1054], ["Si", 0.3333, 0.8333, 0.1054], ["Si", 0.1667, 1.0, 0.1054], ["Si", 0.3333, 0.3333, 0.1054], ["Si", 0.5, 0.6667, 0.1054], ["Si", 0.5, 0.1667, 0.1054], ["Si", 0.6667, 0.5, 0.1054], ["Si", 0.8333, 0.8333, 0.1054], ["Si", 0.6667, 1.0, 0.1054], ["Si", 0.8333, 0.3333, 0.1054], ["Si", 0.0, 0.6667, 0.1054], ["Si", 0.0, 0.1667, 0.1054], ["C", 0.1667, 0.6667, 0.1186], ["C", 0.3333, 0.0, 0.1186], ["C", 0.1667, 0.1667, 0.1186], ["C", 0.3333, 0.5, 0.1186], ["C", 0.5, 0.8333, 0.1186], ["C", 0.5, 0.3333, 0.1186], ["C", 0.6667, 0.6667, 0.1186], ["C", 0.8333, 0.0, 0.1186], ["C", 0.6667, 0.1667, 0.1186], ["C", 0.8333, 0.5, 0.1186], ["C", 0.0, 0.8333, 0.1186], ["C", 0.0, 0.3333, 0.1186], ["Si", 0.1667, 0.6667, 0.1581], ["Si", 0.3333, 0.0, 0.1581], ["Si", 0.1667, 0.1667, 0.1581], ["Si", 0.3333, 0.5, 0.1581], ["Si", 0.5, 0.8333, 0.1581], ["Si", 0.5, 0.3333, 0.1581], ["Si", 0.6667, 0.6667, 0.1581], ["Si", 0.8333, 0.0, 0.1581], ["Si", 0.6667, 0.1667, 0.1581], ["Si", 0.8333, 0.5, 0.1581], ["Si", 0.0, 0.8333, 0.1581], ["Si", 0.0, 0.3333, 0.1581], ["C", 1.0, 0.5, 0.1712], ["C", 0.1667, 0.8333, 0.1712], ["C", 0.0, 0.0, 0.1712], ["C", 0.1667, 0.3333, 0.1712], ["C", 0.3333, 0.6667, 0.1712], ["C", 0.3333, 0.1667, 0.1712], ["C", 0.5, 0.5, 0.1712], ["C", 0.6667, 0.8333, 0.1712], ["C", 0.5, 1.0, 0.1712], ["C", 0.6667, 0.3333, 0.1712], ["C", 0.8333, 0.6667, 0.1712], ["C", 0.8333, 0.1667, 0.1712], ["Si", 1.0, 0.5, 0.2108], ["Si", 0.1667, 0.8333, 0.2108], ["Si", 0.0, 0.0, 0.2108], ["Si", 0.1667, 0.3333, 0.2108], ["Si", 0.3333, 0.6667, 0.2108], ["Si", 0.3333, 0.1667, 0.2108], ["Si", 0.5, 0.5, 0.2108], ["Si", 0.6667, 0.8333, 0.2108], ["Si", 0.5, 1.0, 0.2108], ["Si", 0.6667, 0.3333, 0.2108], ["Si", 0.8333, 0.6667, 0.2108], ["Si", 0.8333, 0.1667, 0.2108], ["C", 0.1667, 0.6667, 0.224], ["C", 0.3333, 0.0, 0.224], ["C", 0.1667, 0.1667, 0.224], ["C", 0.3333, 0.5, 0.224], ["C", 0.5, 0.8333, 0.224], ["C", 0.5, 0.3333, 0.224], ["C", 0.6667, 0.6667, 0.224], ["C", 0.8333, 0.0, 0.224], ["C", 0.6667, 0.1667, 0.224], ["C", 0.8333, 0.5, 0.224], ["C", 0.0, 0.8333, 0.224], ["C", 0.0, 0.3333, 0.224], ["H", 0.1667, 0.6667, 0.2464], ["H", 0.3333, 0.0, 0.2464], ["H", 0.1667, 0.1667, 0.2464], ["H", 0.3333, 0.5, 0.2464], ["H", 0.5, 0.8333, 0.2464], ["H", 0.5, 0.3333, 0.2464], ["H", 0.6667, 0.6667, 0.2464], ["H", 0.8333, 0.0, 0.2464], ["H", 0.6667, 0.1667, 0.2464], ["H", 0.8333, 0.5, 0.2464], ["H", 0.0, 0.8333, 0.2464], ["H", 0.0, 0.3333, 0.2464], ["O", 0.333, 0.954, 0.9177], ["Ti", 0.6802, 0.1597, 0.6182], ["O", 0.648, 0.8026, 0.7155], ["O", 0.6032, 0.7629, 0.8802], ["O", 0.3143, 0.1526, 0.6093], ["O", 0.9085, 0.8199, 0.75], ["Ba", 0.2053, 0.9978, 0.8645], ["Ba", 0.138, 0.8722, 0.7046], ["O", 0.5026, 0.0124, 0.6065], ["O", 0.1769, 0.0978, 0.915], ["O", 0.6963, 0.1695, 0.6541], ["O", 0.4139, 0.8222, 0.8251], ["O", 0.4392, 0.3212, 0.8471], ["O", 0.7924, 0.0556, 0.9028], ["O", 0.1489, 0.6263, 0.7902], ["Ti", 0.1969, 0.5572, 0.7579], ["O", 0.2847, 0.327, 0.6554], ["Ti", 0.9221, 0.2211, 0.9241], ["O", 0.3684, 0.807, 0.7053], ["Ba", 0.9967, 0.1857, 0.6473], ["O", 0.5101, 0.529, 0.9678], ["Ba", 0.8752, 0.254, 0.7304], ["O", 0.1999, 0.5132, 0.8411], ["O", 0.0103, 0.0028, 0.6085], ["O", 0.4114, 0.7236, 0.762], ["O", 0.6945, 0.5324, 0.8182], ["O", 0.6652, 0.8348, 0.9654], ["Ba", 0.9086, 0.6123, 0.7801], ["O", 0.501, 0.2923, 0.7164], ["O", 0.8093, 0.6418, 0.966], ["O", 0.0009, 0.4836, 0.6082], ["Ti", 0.9965, 0.0179, 0.7608], ["Ba", 0.7723, 0.7887, 0.6454], ["O", 0.3145, 0.1551, 0.9641], ["O", 0.0957, 0.726, 0.843], ["Ti", 0.5802, 0.3677, 0.7487], ["O", 0.6458, 0.2353, 0.8243], ["Ba", 0.4919, 0.28, 0.6529], ["O", 0.8442, 0.1679, 0.6052], ["O", 0.8624, 0.1884, 0.9627], ["O", 0.1214, 0.6706, 0.674], ["Ba", 0.5734, 0.187, 0.9154], ["Ti", 0.1887, 0.9502, 0.9356], ["O", 0.4525, 0.2973, 0.7815], ["Ti", 0.5221, 0.0301, 0.8339], ["Ba", 0.2564, 0.2871, 0.7097], ["O", 0.0464, 0.8036, 0.9143], ["Ba", 0.6167, 0.792, 0.7978], ["O", 0.2057, 0.0246, 0.7546], ["O", 0.3096, 0.5401, 0.7224], ["O", 0.0991, 0.369, 0.7661], ["O", 0.0441, 0.3773, 0.6879], ["Ti", 0.6214, 0.4838, 0.9453], ["O", 0.2932, 0.6475, 0.9658], ["Ba", 0.4721, 0.8147, 0.9313], ["O", 0.8294, 0.6569, 0.6097], ["Ti", 0.2833, 0.1104, 0.787], ["O", 0.8928, 0.9144, 0.8621], ["Ti", 0.3216, 0.4763, 0.6309], ["Ti", 0.5569, 0.342, 0.819], ["O", 0.3036, 0.0227, 0.6589], ["O", 0.188, 0.33, 0.9673], ["O", 0.3576, 0.0452, 0.8141], ["O", 0.6594, 0.8552, 0.609], ["O", 0.1183, 0.1074, 0.7975], ["O", 0.1173, 0.3085, 0.9157], ["O", 0.67, 0.3242, 0.6084], ["Ba", 0.8396, 0.8492, 0.9281], ["O", 0.698, 0.0091, 0.837], ["O", 0.4325, 0.3699, 0.9235], ["O", 0.6441, 0.5656, 0.7487], ["O", 0.6591, 0.3499, 0.9642], ["O", 0.8179, 0.6725, 0.695], ["Ti", 0.2476, 0.2595, 0.9371], ["O", 0.0187, 0.9975, 0.9649], ["Ba", 0.8949, 0.5222, 0.6474], ["Ti", 0.7426, 0.9388, 0.8694], ["O", 0.3333, 0.6439, 0.6085], ["O", 0.7373, 0.3599, 0.7575], ["O", 0.0865, 0.5787, 0.7321], ["O", 0.1715, 0.3451, 0.6075], ["O", 0.4784, 0.0382, 0.8678], ["Ti", 0.1814, 0.5633, 0.6917], ["O", 0.5128, 0.0152, 0.9642], ["O", 0.3197, 0.5799, 0.6639], ["O", 0.0373, 0.9619, 0.6603], ["O", 0.7183, 0.5521, 0.9139], ["Ti", 0.7554, 0.7173, 0.7247], ["O", 0.166, 0.8425, 0.6102], ["O", 0.1611, 0.8274, 0.9671], ["O", 0.8668, 0.3405, 0.9137], ["Ba", 0.8412, 0.6443, 0.8653], ["Ti", 0.2189, 0.6766, 0.8266], ["Ba", 0.3857, 0.8346, 0.6471], ["O", 0.4851, 0.495, 0.6113], ["Ba", 0.974, 0.2381, 0.8138], ["O", 0.0124, 0.1044, 0.7287], ["Ti", 0.4536, 0.7338, 0.7249], ["Ba", 0.018, 0.5838, 0.9389], ["O", 0.8472, 0.0243, 0.7774], ["Ti", 0.1687, 0.9919, 0.6321], ["Ba", 0.3729, 0.4818, 0.8747]]}, "structure_after_r2scan": {"lattice_angstrom": [[9.228, 5.328, 0.0], [-9.228, 5.328, 0.0], [0.0, 0.0, 47.77]], "sites_fractional": [["Si", 0.0006, 0.4977, 0.5747], ["Si", 0.1647, 0.8318, 0.5746], ["Si", 0.0009, 0.9996, 0.5738], ["Si", 0.167, 0.3345, 0.5727], ["Si", 0.3323, 0.6628, 0.5742], ["Si", 0.3293, 0.1647, 0.5743], ["Si", 0.4987, 0.5008, 0.5753], ["Si", 0.6648, 0.8367, 0.5756], ["Si", 0.4969, 0.9983, 0.5719], ["Si", 0.6685, 0.3363, 0.573], ["Si", 0.8325, 0.6654, 0.5757], ["Si", 0.8403, 0.1666, 0.5707], ["C", 0.1668, 0.6665, 0.5616], ["C", 0.3309, 0.9994, 0.5606], ["C", 0.1662, 0.1671, 0.5604], ["C", 0.3346, 0.4993, 0.5602], ["C", 0.4977, 0.832, 0.5608], ["C", 0.499, 0.3332, 0.5621], ["C", 0.6655, 0.6674, 0.5624], ["C", 0.8338, 0.9975, 0.5602], ["C", 0.6683, 0.1671, 0.5605], ["C", 0.8342, 0.5007, 0.561], ["C", 0.999, 0.8316, 0.5612], ["C", 0.0023, 0.3346, 0.5594], ["Si", 0.1666, 0.6668, 0.5216], ["Si", 0.3321, 0.9994, 0.521], ["Si", 0.1665, 0.1667, 0.521], ["Si", 0.334, 0.5, 0.521], ["Si", 0.4993, 0.8324, 0.5212], ["Si", 0.4996, 0.3337, 0.5215], ["Si", 0.6663, 0.6668, 0.522], ["Si", 0.8335, 0.9988, 0.5209], ["Si", 0.6671, 0.1669, 0.5207], ["Si", 0.8337, 0.5006, 0.5214], ["Si", 0.9995, 0.8325, 0.5215], ["Si", 0.0008, 0.3339, 0.5205], ["C", 0.1667, 0.5, 0.5079], ["C", 0.3333, 0.8333, 0.5079], ["C", 0.1667, 1.0, 0.5079], ["C", 0.3333, 0.3333, 0.5079], ["C", 0.5, 0.6667, 0.5079], ["C", 0.5, 0.1667, 0.5079], ["C", 0.6667, 0.5, 0.5079], ["C", 0.8333, 0.8333, 0.5079], ["C", 0.6667, 1.0, 0.5079], ["C", 0.8333, 0.3333, 0.5079], ["C", 0.0, 0.6667, 0.5079], ["C", 0.0, 0.1667, 0.5079], ["Si", 0.1667, 0.5, 0.4683], ["Si", 0.3333, 0.8333, 0.4683], ["Si", 0.1667, 1.0, 0.4683], ["Si", 0.3333, 0.3333, 0.4683], ["Si", 0.5, 0.6667, 0.4683], ["Si", 0.5, 0.1667, 0.4683], ["Si", 0.6667, 0.5, 0.4683], ["Si", 0.8333, 0.8333, 0.4683], ["Si", 0.6667, 1.0, 0.4683], ["Si", 0.8333, 0.3333, 0.4683], ["Si", 0.0, 0.6667, 0.4683], ["Si", 0.0, 0.1667, 0.4683], ["C", 0.1667, 0.6667, 0.455], ["C", 0.3333, 0.0, 0.455], ["C", 0.1667, 0.1667, 0.455], ["C", 0.3333, 0.5, 0.455], ["C", 0.5, 0.8333, 0.455], ["C", 0.5, 0.3333, 0.455], ["C", 0.6667, 0.6667, 0.455], ["C", 0.8333, 0.0, 0.455], ["C", 0.6667, 0.1667, 0.455], ["C", 0.8333, 0.5, 0.455], ["C", 0.0, 0.8333, 0.455], ["C", 0.0, 0.3333, 0.455], ["Si", 0.1667, 0.6667, 0.4155], ["Si", 0.3333, 0.0, 0.4155], ["Si", 0.1667, 0.1667, 0.4155], ["Si", 0.3333, 0.5, 0.4155], ["Si", 0.5, 0.8333, 0.4155], ["Si", 0.5, 0.3333, 0.4155], ["Si", 0.6667, 0.6667, 0.4155], ["Si", 0.8333, 0.0, 0.4155], ["Si", 0.6667, 0.1667, 0.4155], ["Si", 0.8333, 0.5, 0.4155], ["Si", 0.0, 0.8333, 0.4155], ["Si", 0.0, 0.3333, 0.4155], ["C", 1.0, 0.5, 0.4025], ["C", 0.1667, 0.8333, 0.4025], ["C", 0.0, 0.0, 0.4025], ["C", 0.1667, 0.3333, 0.4025], ["C", 0.3333, 0.6667, 0.4025], ["C", 0.3333, 0.1667, 0.4025], ["C", 0.5, 0.5, 0.4025], ["C", 0.6667, 0.8333, 0.4025], ["C", 0.5, 1.0, 0.4025], ["C", 0.6667, 0.3333, 0.4025], ["C", 0.8333, 0.6667, 0.4025], ["C", 0.8333, 0.1667, 0.4025], ["Si", 1.0, 0.5, 0.3628], ["Si", 0.1667, 0.8333, 0.3628], ["Si", 0.0, 0.0, 0.3628], ["Si", 0.1667, 0.3333, 0.3628], ["Si", 0.3333, 0.6667, 0.3628], ["Si", 0.3333, 0.1667, 0.3628], ["Si", 0.5, 0.5, 0.3628], ["Si", 0.6667, 0.8333, 0.3628], ["Si", 0.5, 1.0, 0.3628], ["Si", 0.6667, 0.3333, 0.3628], ["Si", 0.8333, 0.6667, 0.3628], ["Si", 0.8333, 0.1667, 0.3628], ["C", 0.1667, 0.6667, 0.3496], ["C", 0.3333, 0.0, 0.3496], ["C", 0.1667, 0.1667, 0.3496], ["C", 0.3333, 0.5, 0.3496], ["C", 0.5, 0.8333, 0.3496], ["C", 0.5, 0.3333, 0.3496], ["C", 0.6667, 0.6667, 0.3496], ["C", 0.8333, 0.0, 0.3496], ["C", 0.6667, 0.1667, 0.3496], ["C", 0.8333, 0.5, 0.3496], ["C", 0.0, 0.8333, 0.3496], ["C", 0.0, 0.3333, 0.3496], ["H", 0.1667, 0.6667, 0.3272], ["H", 0.3333, 0.0, 0.3272], ["H", 0.1667, 0.1667, 0.3272], ["H", 0.3333, 0.5, 0.3272], ["H", 0.5, 0.8333, 0.3272], ["H", 0.5, 0.3333, 0.3272], ["H", 0.6667, 0.6667, 0.3272], ["H", 0.8333, 0.0, 0.3272], ["H", 0.6667, 0.1667, 0.3272], ["H", 0.8333, 0.5, 0.3272], ["H", 0.0, 0.8333, 0.3272], ["H", 0.0, 0.3333, 0.3272], ["Si", 0.0007, 0.4993, 0.01], ["Si", 0.1633, 0.8335, 0.9993], ["Si", 0.005, 0.0068, 0.9982], ["Si", 0.1751, 0.3329, 0.9998], ["Si", 0.3245, 0.6599, 0.999], ["Si", 0.3316, 0.1637, 0.0002], ["Si", 0.5002, 0.5072, 0.0011], ["Si", 0.67, 0.8353, 0.9988], ["Si", 0.4989, 0.9961, 0.9969], ["Si", 0.6612, 0.3303, 0.9985], ["Si", 0.829, 0.6655, 0.9992], ["Si", 0.8337, 0.1675, 0.9975], ["C", 0.1649, 0.6691, 0.0143], ["C", 0.3332, 0.9973, 0.0123], ["C", 0.1683, 0.1666, 0.0141], ["C", 0.3325, 0.5007, 0.0138], ["C", 0.4974, 0.8297, 0.0115], ["C", 0.4994, 0.3353, 0.0124], ["C", 0.6682, 0.6689, 0.0138], ["C", 0.836, 0.0043, 0.012], ["C", 0.6663, 0.1665, 0.0111], ["C", 0.8305, 0.4969, 0.0126], ["C", 0.9973, 0.834, 0.0119], ["C", 0.003, 0.3321, 0.0122], ["Si", 0.1678, 0.6686, 0.0538], ["Si", 0.3332, 0.9993, 0.052], ["Si", 0.1671, 0.1664, 0.0527], ["Si", 0.3339, 0.5002, 0.0528], ["Si", 0.4996, 0.8324, 0.0515], ["Si", 0.4994, 0.3331, 0.0523], ["Si", 0.6672, 0.668, 0.0527], ["Si", 0.8335, 0.0006, 0.0517], ["Si", 0.6658, 0.1656, 0.0515], ["Si", 0.8316, 0.4994, 0.0534], ["Si", 0.9991, 0.8343, 0.0519], ["Si", 0.0005, 0.3315, 0.0533], ["C", 0.1667, 0.5, 0.0658], ["C", 0.3333, 0.8333, 0.0658], ["C", 0.1667, 1.0, 0.0658], ["C", 0.3333, 0.3333, 0.0658], ["C", 0.5, 0.6667, 0.0658], ["C", 0.5, 0.1667, 0.0658], ["C", 0.6667, 0.5, 0.0658], ["C", 0.8333, 0.8333, 0.0658], ["C", 0.6667, 1.0, 0.0658], ["C", 0.8333, 0.3333, 0.0658], ["C", 0.0, 0.6667, 0.0658], ["C", 0.0, 0.1667, 0.0658], ["Si", 0.1667, 0.5, 0.1054], ["Si", 0.3333, 0.8333, 0.1054], ["Si", 0.1667, 1.0, 0.1054], ["Si", 0.3333, 0.3333, 0.1054], ["Si", 0.5, 0.6667, 0.1054], ["Si", 0.5, 0.1667, 0.1054], ["Si", 0.6667, 0.5, 0.1054], ["Si", 0.8333, 0.8333, 0.1054], ["Si", 0.6667, 1.0, 0.1054], ["Si", 0.8333, 0.3333, 0.1054], ["Si", 0.0, 0.6667, 0.1054], ["Si", 0.0, 0.1667, 0.1054], ["C", 0.1667, 0.6667, 0.1186], ["C", 0.3333, 0.0, 0.1186], ["C", 0.1667, 0.1667, 0.1186], ["C", 0.3333, 0.5, 0.1186], ["C", 0.5, 0.8333, 0.1186], ["C", 0.5, 0.3333, 0.1186], ["C", 0.6667, 0.6667, 0.1186], ["C", 0.8333, 0.0, 0.1186], ["C", 0.6667, 0.1667, 0.1186], ["C", 0.8333, 0.5, 0.1186], ["C", 0.0, 0.8333, 0.1186], ["C", 0.0, 0.3333, 0.1186], ["Si", 0.1667, 0.6667, 0.1581], ["Si", 0.3333, 0.0, 0.1581], ["Si", 0.1667, 0.1667, 0.1581], ["Si", 0.3333, 0.5, 0.1581], ["Si", 0.5, 0.8333, 0.1581], ["Si", 0.5, 0.3333, 0.1581], ["Si", 0.6667, 0.6667, 0.1581], ["Si", 0.8333, 0.0, 0.1581], ["Si", 0.6667, 0.1667, 0.1581], ["Si", 0.8333, 0.5, 0.1581], ["Si", 0.0, 0.8333, 0.1581], ["Si", 0.0, 0.3333, 0.1581], ["C", 1.0, 0.5, 0.1712], ["C", 0.1667, 0.8333, 0.1712], ["C", 0.0, 0.0, 0.1712], ["C", 0.1667, 0.3333, 0.1712], ["C", 0.3333, 0.6667, 0.1712], ["C", 0.3333, 0.1667, 0.1712], ["C", 0.5, 0.5, 0.1712], ["C", 0.6667, 0.8333, 0.1712], ["C", 0.5, 1.0, 0.1712], ["C", 0.6667, 0.3333, 0.1712], ["C", 0.8333, 0.6667, 0.1712], ["C", 0.8333, 0.1667, 0.1712], ["Si", 1.0, 0.5, 0.2108], ["Si", 0.1667, 0.8333, 0.2108], ["Si", 0.0, 0.0, 0.2108], ["Si", 0.1667, 0.3333, 0.2108], ["Si", 0.3333, 0.6667, 0.2108], ["Si", 0.3333, 0.1667, 0.2108], ["Si", 0.5, 0.5, 0.2108], ["Si", 0.6667, 0.8333, 0.2108], ["Si", 0.5, 1.0, 0.2108], ["Si", 0.6667, 0.3333, 0.2108], ["Si", 0.8333, 0.6667, 0.2108], ["Si", 0.8333, 0.1667, 0.2108], ["C", 0.1667, 0.6667, 0.224], ["C", 0.3333, 0.0, 0.224], ["C", 0.1667, 0.1667, 0.224], ["C", 0.3333, 0.5, 0.224], ["C", 0.5, 0.8333, 0.224], ["C", 0.5, 0.3333, 0.224], ["C", 0.6667, 0.6667, 0.224], ["C", 0.8333, 0.0, 0.224], ["C", 0.6667, 0.1667, 0.224], ["C", 0.8333, 0.5, 0.224], ["C", 0.0, 0.8333, 0.224], ["C", 0.0, 0.3333, 0.224], ["H", 0.1667, 0.6667, 0.2464], ["H", 0.3333, 0.0, 0.2464], ["H", 0.1667, 0.1667, 0.2464], ["H", 0.3333, 0.5, 0.2464], ["H", 0.5, 0.8333, 0.2464], ["H", 0.5, 0.3333, 0.2464], ["H", 0.6667, 0.6667, 0.2464], ["H", 0.8333, 0.0, 0.2464], ["H", 0.6667, 0.1667, 0.2464], ["H", 0.8333, 0.5, 0.2464], ["H", 0.0, 0.8333, 0.2464], ["H", 0.0, 0.3333, 0.2464], ["O", 0.3358, 0.8826, 0.9121], ["Ti", 0.6821, 0.1628, 0.6187], ["O", 0.6577, 0.828, 0.7164], ["O", 0.5916, 0.7379, 0.8767], ["O", 0.3143, 0.153, 0.6087], ["O", 0.8968, 0.8331, 0.7596], ["Ba", 0.1965, 0.9928, 0.8578], ["Ba", 0.1445, 0.8865, 0.703], ["O", 0.5056, 0.014, 0.6066], ["O", 0.1889, 0.0434, 0.9152], ["O", 0.7001, 0.1768, 0.6547], ["O", 0.4145, 0.8206, 0.823], ["O", 0.4449, 0.3219, 0.8418], ["O", 0.7584, 0.0118, 0.9057], ["O", 0.1477, 0.5706, 0.793], ["Ti", 0.2148, 0.5446, 0.7574], ["O", 0.2859, 0.3312, 0.6555], ["Ti", 0.8944, 0.1824, 0.9248], ["O", 0.3722, 0.8152, 0.7059], ["Ba", 0.9997, 0.1853, 0.6477], ["O", 0.5052, 0.5298, 0.9669], ["Ba", 0.8773, 0.2531, 0.7315], ["O", 0.2118, 0.5148, 0.8461], ["O", 0.0113, 0.0034, 0.608], ["O", 0.4158, 0.7234, 0.7622], ["O", 0.7182, 0.5303, 0.8164], ["O", 0.6849, 0.839, 0.9654], ["Ba", 0.9393, 0.6269, 0.7814], ["O", 0.5118, 0.3131, 0.7148], ["O", 0.8112, 0.6362, 0.9656], ["O", 0.0013, 0.4853, 0.608], ["Ti", 0.0034, 0.0362, 0.7617], ["Ba", 0.7723, 0.7869, 0.6454], ["O", 0.3259, 0.1562, 0.9663], ["O", 0.0942, 0.7197, 0.8366], ["Ti", 0.5943, 0.3928, 0.7468], ["O", 0.6497, 0.2258, 0.8204], ["Ba", 0.4912, 0.2833, 0.6522], ["O", 0.8444, 0.1685, 0.6055], ["O", 0.8535, 0.1912, 0.9633], ["O", 0.1199, 0.6708, 0.6753], ["Ba", 0.5482, 0.1456, 0.9187], ["Ti", 0.1883, 0.8796, 0.9279], ["O", 0.4678, 0.308, 0.7793], ["Ti", 0.525, 0.0291, 0.8328], ["Ba", 0.2531, 0.2861, 0.7116], ["O", 0.0332, 0.735, 0.9099], ["Ba", 0.6403, 0.8126, 0.797], ["O", 0.2082, 0.0483, 0.7534], ["O", 0.3257, 0.5492, 0.7203], ["O", 0.1379, 0.3517, 0.7603], ["O", 0.0495, 0.3787, 0.6886], ["Ti", 0.5866, 0.4548, 0.9439], ["O", 0.2809, 0.6339, 0.9664], ["Ba", 0.4783, 0.7701, 0.9333], ["O", 0.83, 0.6581, 0.6097], ["Ti", 0.2924, 0.1256, 0.7863], ["O", 0.8869, 0.8921, 0.864], ["Ti", 0.3205, 0.4774, 0.6301], ["Ti", 0.573, 0.345, 0.8158], ["O", 0.3048, 0.0245, 0.6581], ["O", 0.1909, 0.3242, 0.9662], ["O", 0.359, 0.041, 0.8097], ["O", 0.6617, 0.8528, 0.6091], ["O", 0.13, 0.1172, 0.8003], ["O", 0.0766, 0.2238, 0.9162], ["O", 0.6706, 0.3258, 0.6082], ["Ba", 0.8613, 0.8382, 0.9298], ["O", 0.6932, 0.9977, 0.8392], ["O", 0.4052, 0.333, 0.9247], ["O", 0.6401, 0.5863, 0.747], ["O", 0.6563, 0.343, 0.9635], ["O", 0.845, 0.7094, 0.7002], ["Ti", 0.2154, 0.202, 0.941], ["O", 0.0291, 0.0278, 0.9644], ["Ba", 0.8982, 0.5245, 0.6467], ["Ti", 0.7337, 0.916, 0.8704], ["O", 0.3335, 0.6446, 0.6082], ["O", 0.7545, 0.3886, 0.7542], ["O", 0.096, 0.5699, 0.7349], ["O", 0.1706, 0.3443, 0.6073], ["O", 0.4679, 0.0498, 0.8647], ["Ti", 0.1864, 0.5656, 0.692], ["O", 0.5027, 0.9952, 0.9633], ["O", 0.3163, 0.5819, 0.6631], ["O", 0.0376, 0.9602, 0.6594], ["O", 0.6801, 0.5432, 0.9131], ["Ti", 0.7698, 0.7506, 0.7282], ["O", 0.1676, 0.8426, 0.6097], ["O", 0.1491, 0.8117, 0.9653], ["O", 0.8578, 0.3122, 0.9108], ["Ba", 0.8453, 0.6232, 0.8668], ["Ti", 0.2272, 0.667, 0.8274], ["Ba", 0.3846, 0.8357, 0.6467], ["O", 0.4833, 0.4935, 0.6109], ["Ba", 0.0152, 0.2787, 0.8135], ["O", 0.9958, 0.0785, 0.7261], ["Ti", 0.4607, 0.7437, 0.725], ["Ba", 0.9748, 0.528, 0.9447], ["O", 0.8659, 0.069, 0.7768], ["Ti", 0.1691, 0.9925, 0.6308], ["Ba", 0.3897, 0.4665, 0.877]]}, "definitions": "The barrier for holes is the channel's valence edge less the insulator's, and that for electrons is the insulator's conduction edge less the channel's. By our own rule, the glass's valence edge passes over one filled level for every 20 anions, which in oxides usually puts it 0.2 to 0.7 eV under the highest, and with nitrogen can put it further. Its conduction edge passes over up to as many empty levels that are spread over fewer than ten atoms.", "run_times": ["r²SCAN and HSE06 on the channel's crystal (8 atoms): 8 s on 16 vCPUs (Intel Xeon).", "melt, quench and vibrations of the glass with PET-MAD, 6 runs (100 atoms): 1,839 to 3,179 s each on 4 vCPUs (AMD EPYC).", "r²SCAN relaxation of the glass in the DFT code, 6 runs (100 atoms): 161 to 1,033 s each on 16 vCPUs (AMD EPYC, Intel Xeon).", "levels of the glass in the DFT code, once with HSE06 and twice with dielectric-dependent PBE0, 6 runs (100 atoms): 462 to 707 s each on 16 vCPUs (AMD EPYC, Intel Xeon).", "melt and quench of the insulator on the channel with PET-MAD, 10 runs (270 atoms): 607 to 2,764 s each on 16 vCPUs (AMD EPYC, Intel Xeon).", "r²SCAN relaxation of the stack in the DFT code, 10 runs (366 atoms): 213 to 989 s each on 16 vCPUs (AMD EPYC, Intel Xeon)."]}